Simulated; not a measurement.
{"formula": "Ag3VO4", "space_group": "Pmn2_1", "property": "Bader charges", "method": {"name": "r²SCAN, with Bader's analysis of the density", "program": "our DFT code", "known_error": "In our tests on over 100 crystals, our DFT code's and VASP's mean charges of an element differed by 0.01 e in the median, and by about 0.3 e at most, in perchlorates, where our DFT code's match a calculation with all the electrons."}, "notes": ["A Bader charge is not an oxidation state: in a salt it's usually smaller, and in an alloy it also counts how the atoms share the space.", "Our own script averages the atoms' charges, and gives any maximum of the density on a bond between two like atoms of a non-metal or metalloid to those atoms.", "The remaining notes are on the crystal's structure and ground state.", "r²SCAN puts Cu's and Ag's filled d levels too high, so such a compound's gap is typically 0.8 to 1.5 eV too narrow, and can close."], "caution": "The crystal's structure or ground state is in some doubt; see the notes after the results.", "values": {"mean_charges_e": {"Ag": 0.69, "V": 2.22, "O": -1.07}, "mean_basin_volumes_Å3": {"Ag": 19.3, "V": 7.5, "O": 13.6}}, "structure": {"cell": {"a": 6.898, "b": 6.221, "c": 5.585}, "sites": [["Ag", "2a", 0, 0.1926, 0], ["Ag", "4b", 0.2163, 0.3015, 0.4676], ["V", "2a", 0, 0.8007, 0.468], ["O", "2a", 0, 0.0497, 0.6025], ["O", "2a", 0, 0.8276, 0.1629], ["O", "4b", 0.2044, 0.6613, 0.56]], "relaxed_in": "r²SCAN", "starting_structure": "a calculated one from the Open Quantum Materials Database"}, "ground_state": {"method": "r²SCAN", "program": "our DFT code", "energy_above_hull_meV_per_atom": 34, "magnetic_order": "none"}, "notes_on_the_results": {"notes": ["The remaining notes are on the crystal's structure and ground state.", "The crystal lies 34 meV per atom above another structure of this formula, a measured one (COD 4001677) in space group C2/c."]}, "run_times": {"this_property": ["Our DFT code, r²SCAN single point with Bader charges (16 atoms, 160 k-points): 27 s on 4 vCPUs (AMD EPYC)."]}}